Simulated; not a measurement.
{"material": "amorphous Mg₀.₈Si₀.₂O₁.₂ on Si", "family": "amorphous insulators on silicon, germanium and other cubic channels", "design": {"channel": "Si", "host": "Mg", "guest": "Si", "share": 0.2, "nitrogen": 0}, "what": "band alignment of amorphous Mg₀.₈Si₀.₂O₁.₂ and Si(001), as the mean of 9 stacks", "method": "A stack is periodic, with two abrupt interfaces on Si(001), and has no native oxide, interlayer, hydrogen or fixed charge. The insulator has just enough extra anions to take the electrons of the faces' cut bonds. The insulator was melted and quenched between the faces by the learned potential PET-MAD, with every mass set to 25 u, under restraints that keep the channel whole, its back bonds free of anions, the anions apart and the film unpolarised. Then r²SCAN relaxed it for up to about eight steps at one k-point, with the channel's inner planes held, and lined up the two sides by the potentials at their atoms. The insulator's edges are medians over 6 cells of the glass alone, which PET-MAD quenched and r²SCAN relaxed. They are from PBE0 with 1/ε∞ of exact exchange, in one snapshot of PET-MAD's zero-point and 300 K vibrations. The channel's edges are HSE06's at r²SCAN's lattice, with the valence edge raised as spin–orbit coupling raises r²SCAN's. The code is our DFT code, but for the channel's lattice and spin–orbit shift and the glass's ε∞, which are VASP's. The optical permittivity is from r²SCAN in VASP.", "check_against_measurements": {"summary": "This method failed its check, against internal photoemission from one group on 12 channels and photoemission from seven groups on silicon. Between channels, a change in the insulator's conduction edge over the channel's valence edge was 0.68 eV off (root mean square), where 0.5 was allowed and predicting no change gives 0.70. A change of insulator was 0.69 eV off for electrons, against 0.64, and 0.87 for holes, against 0.92. Without silica, both were about twice as far off as predicting no change. Against internal photoemission, the conduction edges of insulators other than silica lay 0.5 eV too low on silicon, on average, and 0.5 eV too high on germanium. Barriers for holes were 0.7 eV too high on average, and Al₂O₃'s and HfO₂'s on silicon 0.9 to 2.3 eV too high. Nine of the alloy channels weren't compared, SiGe among them. The channel's gap, which the barrier for electrons subtracts, is unchecked, as are the density, the permittivity and the bonds.", "properties": {}}, "caveats": ["The potential feels no long-range field, and it sets where the ions near the interface end up, and so the interface's dipole. Melting eight pairs again in r²SCAN moved their mean barriers by up to 0.7 eV, and the standard errors leave that out.", "A stack has a gap if r²SCAN gives it over 0.3 eV at its one k-point. The others are averaged in, and the mean is unsound if they are the majority.", "By our own rule, a cell is partly crystallised if its cations' strongest Bragg peak is over half a perfect crystal's. Glassy ones have 0.15 to 0.4 of it, and some lie between.", "The hybrid's gaps of these glasses can miss those of real films by about 2 eV either way. Silica's is 9.9 eV against a measured 8.9 (Afanas'ev and Stesmans, 2000)."], "against_photoemission": "This very pair wasn't compared. In the check's MgO on Si, the insulator's conduction edge over the channel's valence edge is 0.80 eV below one group's measured value, and the barrier for holes is 0.31 eV above what follows from that group's gap of the insulator. This design may miss by another amount.", "percent_of_stacks_with_a_gap": 100.0, "channel_gap_ev": 1.117, "values": {"electron_barrier_ev": 1.519, "hole_barrier_ev": 3.977, "insulator_gap_ev": 6.613, "density_g_cm3": 2.799, "optical_permittivity": 2.654}, "standard_errors_of_sampling": {"electron_barrier_ev": 0.164, "hole_barrier_ev": 0.17, "insulator_gap_ev": 0.039, "density_g_cm3": 0.019, "optical_permittivity": 0.013}, "standard_deviation_between_stacks_ev": 0.491, "with_the_glass_edges_from": {"r2scan": {"electron_barrier_ev": 0.716, "hole_barrier_ev": 2.074}, "hse06": {"electron_barrier_ev": 0.911, "hole_barrier_ev": 2.898}, "dielectric_dependent_pbe0_at_rest": {"electron_barrier_ev": 1.619, "hole_barrier_ev": 4.146}}, "partly_crystallised_but_counted_with_the_rest": {"stacks": "0 of 9", "cells_of_the_glass": "0 of 6"}, "definitions": "The barrier for holes is the channel's valence edge less the insulator's, and that for electrons is the insulator's conduction edge less the channel's. By our own rule, the glass's valence edge passes over one filled level for every 20 anions, which in oxides usually puts it 0.2 to 0.7 eV under the highest, and with nitrogen can put it further. Its conduction edge passes over up to as many empty levels that are spread over fewer than ten atoms.", "run_times": ["r²SCAN and HSE06 on the channel's crystal in our DFT code (8 atoms): 26 s on 16 vCPUs (Intel Xeon).", "melt, quench and vibrations of the glass with PET-MAD, 6 runs (132 atoms): 2,830 to 3,625 s each on 4 vCPUs (AMD EPYC).", "r²SCAN relaxation of the glass in our DFT code, 6 runs (132 atoms): 139 to 285 s each on 16 vCPUs (AMD EPYC, Intel Xeon).", "levels of the glass in our DFT code, once with HSE06 and twice with dielectric-dependent PBE0, 6 runs (132 atoms): 309 to 537 s each on 16 vCPUs (AMD EPYC, Intel Xeon).", "melt and quench of the insulator on the channel with PET-MAD, 9 runs (247 atoms): 826 to 21,298 s each on 16 vCPUs (AMD EPYC, Intel Xeon).", "r²SCAN relaxation of the stack in our DFT code, 9 runs (247 atoms): 110 to 315 s each on 16 vCPUs (AMD EPYC, Intel Xeon).", "melt and quench of the insulator on the channel with PET-MAD, with no result as it passed its time limit: 21,604 s on 16 vCPUs (AMD EPYC)."]}